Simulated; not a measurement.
{"formula": "Y6Mg5Au", "space_group": "Cmmm", "property": "orbital make-up of the electronic states", "method": {"name": "r²SCAN, with Löwdin's projections of the states", "program": "our DFT code", "known_error": "In our tests on 61 crystals, our DFT code and VASP agreed within 0.05 eV on a centre and 1 point on a share nine times in ten, but another choice of orbitals often changes a share by 10 to 60% of itself, and typically moves a centre by 0.1 eV, or by 0.3 for an early metal's d and 0.7 for a metal's p."}, "notes": ["Our DFT code projects the states on free atoms' orbitals, made orthogonal by Löwdin's method, and our own script averages over energy, so counts and shares are approximate.", "A shell's centre is the mean energy of the middle 80% of its filled states, over all its element's atoms, and its marks are the means around their 10% and 90% points. Its count includes its share of the bonds, so a formally empty shell has one too.", "Energies are from the Fermi level, and states are counted down to −12 eV, or −17 for Y 4d. A shell may have gaps between its marks, so its centre is a mean and needn't be a level. Weight in a distant band can pull a mark far out, and the centre too.", "Densities of states are of both spins, and are converged to about 5%, except beside narrow peaks and in dips. Those at the Fermi level are averaged over about 0.1 eV, so beside a steep edge they take in its tail.", "The rest of the states lies in shells that aren't named, such as most elements' outer s, or in no orbital, as between the atoms. Most metals' empty p shells aren't projected on, so their neighbours' counts and shares take in part of that weight.", "The d shell of Y is wide enough to take in part of the neighbours' states, so its weight in the filled states and at the Fermi level can be too high.", "These states are calculated without spin–orbit coupling, which would split Au 5d."], "structure": {"cell": {"a": 5.342, "b": 16.042, "c": 7.481}, "sites": [["Y", "4k", 0, 0, 0.2636], ["Y", "8n", 0, 0.3405, 0.2569], ["Mg", "2b", 0.5, 0, 0], ["Mg", "4i", 0, 0.1699, 0], ["Mg", "4j", 0, 0.1762, 0.5], ["Au", "2c", 0.5, 0, 0.5]], "relaxed_in": "r²SCAN", "starting_structure": "a calculated one from the Alexandria database"}, "values": {"filled_shells": {"Y 4d": {"electrons_per_atom": 2.4, "centre_eV": -1.28, "lower_mark_eV": -3.5, "upper_mark_eV": -0.2}, "Au 5d": {"electrons_per_atom": 9.6, "centre_eV": -4.84, "lower_mark_eV": -4.9, "upper_mark_eV": -4.5}}, "states_at_the_fermi_level_per_eV_per_atom": 0.83, "mean_states_per_eV_per_atom_in_ranges_from_the_fermi_level": {"−1.5 to 0 eV": 0.78, "−0.3 to 0 eV": 0.92, "0 to 0.3 eV": 0.91, "0 to 1.5 eV": 0.85}, "shares_at_the_fermi_level_percent": {"Y 4d": 73, "Au 5d": 1, "the rest": 26}, "states_at_the_fermi_level_per_eV_per_atom_of_its_element": {"Y 4d": 1.21, "Au 5d": 0.12}}, "ground_state": {"method": "r²SCAN", "program": "our DFT code", "energy_above_hull_meV_per_atom": 34, "magnetic_order": "none"}, "notes_on_the_results": {"notes": ["Within 1.5 eV of the Fermi level the density of states, per eV and atom and averaged over about 0.1 eV, is highest (1.10) at +1.25 eV. Within 1.5 eV of the Fermi level it is lowest (0.43) at the lower end of that range."]}, "run_times": {"this_property": ["Our DFT code, r²SCAN single point with density of states (12 atoms, 245 k-points, 1,521-point k-mesh for the density of states): 42 s on 16 vCPUs (AMD EPYC)."]}}